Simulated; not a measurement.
{"formula": "CaY2Ag", "space_group": "P4mm", "property": "relaxed structure and formation energy", "method": {"name": "r²SCAN", "program": "dft", "known_error": "On alloys and other crystals with few anions or none in our tests, it missed measured formation enthalpies by 0.05 eV per atom and volumes by 1.5% on average. Its competing phases and elements may have used any of our builds. Put on one zero, their energies agreed within 0.13 meV per atom in nine of ten, but about one magnetic run in fifty ended in another state."}, "notes": ["A learned potential took the relaxation's first steps, and DFT finished it. No distortion of lower symmetry was looked for, except any that an order of spins or orbitals brings, so the crystal may be unstable against one.", "The hull is built from a list of measured and predicted phases of these elements, in the same method. Most of those were relaxed by a learned potential and then loosely by DFT, which in a few left the potential's cell as it was.", "In our tests the cohesive energies of 22 transition metals missed by 0.4 eV per atom on average, and a compound carries its elements' errors in proportion.", "The states at the Fermi level are averaged over about 0.1 eV.", "A label such as Y1 counts that element's sites, in the structure's order.", "The formation energy is relative to fcc Ca, hcp Y (ferromagnetic in r²SCAN, unlike the real metal; the moments lower that metal by about 40 meV per Y atom) and fcc Ag.", "Our list of phases has no other structure of this formula, so none was compared.", "r²SCAN can give a metal moments that are too large, or that the real one lacks, and can choose the wrong order."], "structure": {"cell": {"a": 3.656, "c": 9.084}, "sites": [["Ca", "1a", 0, 0, 0], ["Y", "1a", 0, 0, 0.4002], ["Y", "1b", 0.5, 0.5, 0.6704], ["Ag", "1b", 0.5, 0.5, 0.2164]], "relaxed_in": "r²SCAN", "before_relaxation": {"source": "a calculated one from the Alexandria database", "space_group": "P4mm", "cell": {"a": 3.605, "c": 9.247}, "sites": [["Ca", "1a", 0, 0, 0], ["Y", "1a", 0, 0, 0.4117], ["Y", "1b", 0.5, 0.5, 0.6819], ["Ag", "1b", 0.5, 0.5, 0.2162]]}}, "values": {"formation_energy_eV_per_atom": -0.114, "energy_above_hull_meV_per_atom": 56, "cohesive_energy_eV_per_atom": 3.41, "band_gap_eV": 0.0, "states_at_fermi_level_per_eV_per_atom": 0.51, "unenhanced_sommerfeld_coefficient_mJ_per_K2_per_mol_of_atoms": 1.19, "density_g_per_cm3": 4.46, "volume_Å3_per_atom": 30.35, "magnetic_order": "ferromagnetic", "kind_of_order_is_decided_in_this_method": true, "net_moment_μB_per_formula_unit": 1.82, "dimensions_of_bonding": 3, "is_polar": true, "nearest_neighbours_Å": {"Y–Ag": 3.08, "Ca–Ag": 3.25, "Y–Y": 3.56}, "neighbours": {"Ca": "4 Ag at 3.25 Å, 5 Y (1 at 3.64 and 4 at 3.96 Å) and 4 Ca at 3.66 Å", "Y1": "4 Ag at 3.08 Å, 8 Y (4 at 3.56 and 4 at 3.66 Å) and 1 Ca at 3.64 Å", "Y2": "8 Y (4 at 3.56 and 4 at 3.66 Å) and 4 Ca at 3.96 Å", "Ag": "4 Y at 3.08 Å, 4 Ca at 3.25 Å and 4 Ag at 3.66 Å"}, "lowest_mixture_of_other_formulas": [{"formula": "Y2Ag", "space_group": "Pnma", "share_of_atoms": 0.5, "formation_energy_eV_per_atom": -0.221, "structure_is_by_analogy": true}, {"formula": "Ca3Ag", "space_group": "Pnma", "share_of_atoms": 0.333, "formation_energy_eV_per_atom": -0.178, "structure_is_by_analogy": true}, {"formula": "Y", "share_of_atoms": 0.167}], "energy_above_that_mixture_meV_per_atom": 56}, "run_times": {"relaxation_and_ground_state": ["The learned potential PET-MAD, first guess at the structure, which DFT may not use (4 atoms): 15 s on 4 vCPUs (AMD EPYC).", "r²SCAN single point, 7 runs: from 8 s (4 atoms, 384 k-points, light settings) to 70 s (8 atoms, 256 k-points, spin-polarised, light settings) on 4 vCPUs (AMD EPYC), summing to 3.5 min.", "r²SCAN single point, 6 runs (spin-polarised): from 16 s to 46 s (both of those: 16 atoms, 96 k-points, light settings) on 16 vCPUs (AMD EPYC), summing to 3.0 min.", "r²SCAN relaxation (4 atoms, 300 k-points, spin-polarised, 5 steps): 34 s on 4 vCPUs (AMD EPYC).", "r²SCAN relaxation, 2 runs (4 atoms, spin-polarised, 5 steps): 33 s (1,800 k-points) and 36 s (1,620 k-points) on 16 vCPUs (AMD EPYC).", "r²SCAN single point (8 atoms, 192 k-points, spin-polarised, light settings): 2.1 min on 4 vCPUs (AMD EPYC).", "r²SCAN single point with band energies (4 atoms, 1,800 k-points, bands at 178 k-points, spin-polarised): 22 s on 16 vCPUs (AMD EPYC).", "Together these used 97 vCPU-minutes."]}}